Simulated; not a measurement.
{"formula": "S", "space_group": "R-3", "property": "sound speeds, the Debye temperature, and rough estimates of the thermal conductivity", "method": {"name": "Christoffel's equation for sound, starting from the crystal as relaxed in PBEsol", "program": "dft", "run_in": "PBEsol", "by_quantity": ["Debye temperature, longitudinal speed of sound, transverse speed of sound: PBEsol, from the elastic constants"], "in_general": "The elastic constants, from strained cells in the ground state's own method, give the speeds and the Debye temperature. Cahill's model gives the conductivity of a glass, and Slack's formula a rough one for the crystal, with no scattering calculated and the anharmonicity guessed from Poisson's ratio. In our test on 51 measured crystals, with r²SCAN's elastic constants, Slack's was typically off by a factor of 2.6, either way. The ground state's own program gives the stresses. Our own scripts fit the elastic constants to them, and apply the published formulas."}, "caution": "Some of these results are doubtful; see the notes after them.", "values": {"longitudinal_sound_speed_of_a_polycrystal_in_km/s": 2.71, "shear_sound_speed_of_a_polycrystal_in_km/s": 1.67, "Debye_mean_of_the_sound_speeds_in_km/s": 1.7, "highest_sound_speed_in_any_direction_in_km/s": 3.63, "lowest_sound_speed_in_any_direction_in_km/s": 1.21, "acoustic_impedance_of_a_polycrystal_in_MRayl": 6.3, "Debye_temperature_from_the_elastic_constants_in_K": 178, "least_lattice_thermal_conductivity_at_300_K_by_Cahill's_model_in_W/(m_K)": 0.41, "lattice_thermal_conductivity_at_300_K_by_Slack's_formula_in_W/(m_K)": 1.1}, "structure": {"cell": {"a": 10.417, "c": 4.386}, "sites": [["S", "18f", 0.0435, 0.1973, 0.1026]], "relaxed_in": "PBEsol", "starting_structure": "a measured one from the Crystallography Open Database"}, "notes_on_the_results": {"notes": ["Sound, from the elastic constants by the DFT code's PBEsol: in a polycrystal 2.71 km/s lengthwise and 1.67 in shear, from a bulk modulus of 8.5 GPa, a shear modulus of 6.5 GPa and a density of 2.33 g/cm³. Its acoustic impedance is 6.3 MRayl.", "The three waves' speeds in km/s are 3.56, 2.35 and 1.38 along a; 1.70, 1.52 and 1.52 along c. Over all directions they range from 1.21 to 3.63.", "Debye temperature: 178 K, from a mean speed of 1.70 km/s, which is over the single crystal's directions and weights the slowest waves most.", "Cahill's model gives 0.41 W/(m K) at 300 K for the conductivity that its lattice would have as a glass, which is roughly the least that it could have.", "Slack's formula gives 1.1 W/(m K) at 300 K, for 6 atoms in the primitive cell and a Grüneisen parameter of 1.27, which is only guessed from Poisson's ratio, 0.19. No scattering of phonons was calculated.", "Its strongest bonds join up in one direction at most, so the forces between its chains, molecules, ions or lone atoms set most of its speeds. Vibrations, which are left out, would soften those forces. Cahill's model counts every atom, and so can be too high for a crystal of stiff molecules. PBEsol has no long-range dispersion forces, so any speed that rests on contacts between neutral layers, chains or molecules is unsure."], "on_the_method": {"caveats": ["Its strongest bonds join up in one direction at most, so the forces between its chains, molecules, ions or lone atoms set most of its speeds. Vibrations, which are left out, would soften those forces. Cahill's model counts every atom, and so can be too high for a crystal of stiff molecules. PBEsol has no long-range dispersion forces, so any speed that rests on contacts between neutral layers, chains or molecules is unsure."]}}, "run_times": {"this_calculation": ["PBEsol relaxation in a fixed cell for the elastic constants, 5 runs (6 atoms, 135 k-points): from 4 s (1 step) to 12 s (6 steps) on 4 vCPUs (Intel Xeon), summing to 49 s."]}}